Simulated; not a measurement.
{"property": "capture of carriers at a defect's level", "host": "α-Al₂O₃", "formula": "Al2O3", "space_group": "R-3c", "defect": "C on a site of Al next to a vacancy of O", "symbol": "C_Al–v_O", "level": "(0/-1)", "series": ["Capture at the levels of C_Al–v_O in α-Al₂O₃", "Capture at the (0/-1) level of C_Al in α-Al₂O₃, alone and with a neighbouring defect", "Capture at the (0/-1) level of v_O in α-Al₂O₃, alone and with a neighbouring defect"], "method": "Every value is calculated by DFT, and not measured, in our plane-wave PAW DFT code. Each is under its method's name: the screened hybrid HSE06; DD-r²SCAN, which is r²SCAN with a share of 1/ε∞ = 0.322 of unscreened exact exchange; the middle-range hybrid HISS; or plain r²SCAN, whose gap is too narrow. The cell has 190 sites, on r²SCAN's lattice, with one mean-value k-point and smooth cutoffs centred on 510 eV (HSE06 and HISS) and 540 eV (DD-r²SCAN and r²SCAN). Each charge's start came from a search of many sites, shapes and spins in r²SCAN and HSE06, on an earlier build. HSE06 relaxed those starts. To find two states that a downhill path joins, one charge's structure is then given the other charge and relaxed. Each method relaxed both states at those spins, and followed each along the line through the minima, with closed shells kept unpolarised. Lower electronic states were searched for at both minima's structures, and not at the other points. The points take a looser SCF tolerance than the default, which moved a test's energy by under 0.2 meV. Where the carrier leaves its orbital on the defect, the difference of the two curves is extended as a straight line. Levels have Kumagai and Oba's correction (Phys. Rev. B 89, 195205), and count from that method's own band edges. The ions beyond the cell are added, as a second vibration that a point charge displaces, to the relaxation energies, Huang–Rhys factors, light, barriers and cross-sections. Cross-sections follow Alkauskas, Yan and Van de Walle (Phys. Rev. B 90, 075202), on each method's anharmonic curves. All take HSE06's electron–phonon coupling with the bands within 26 meV of the edge, uncorrected for the cell's charge, and a point charge's Sommerfeld factor at HSE06's harmonic mean mass. That analysis is by our own code. There is no spin–orbit coupling, dispersion term, vibrational entropy or narrowing of the gap by vibrations.", "lab_check": {"result": "This kind missed most of the marks that were set before it was compared with measurements. Only its levels passed. The figures are HSE06's, mostly for Si, Ge and GaN, and no gate oxide or silicon nitride was checked.", "levels": "Passed in HSE06 and DD-r²SCAN, and missed in the other two. 55 of 57 were found, and missed by 0.13 eV on average (10% of the gap), and by up to 0.67. DD-r²SCAN's missed by 0.13, HISS's by 0.18 and r²SCAN's by 0.28. Differences within a host missed by 0.14 eV, which is 90% of their mean size, though those over 0.2 eV had the right sign in 93% of pairs. The only three in oxides (Ga₂O₃ and ZnO) were all about 0.4 eV too shallow (34 to 71% of their depth). HSE06's gaps of GaN and AlN are 8% too narrow, and the other hybrids' 5 to 16% too wide. Oxides' gaps may be further off.", "relaxation_energies": "Missed. 20 were too large by 0.17 eV on average (53% of the measured mean), as an offset and not a factor, and the other hybrids' were larger still. In GaN about 0.07 eV of that comes from how the measured ones are defined. Changes within a host were good to 28%, and those over 0.1 eV had the right sign in 96% of pairs. Ten phonon energies were 37% too low, largely as they leave out the ions beyond the cell.", "light": "Missed. All 16 energies were too low, by 0.45 eV on average (17%; DD-r²SCAN's missed by 12% and HISS's by 11%) and by up to 1.3 in ZnO, though changes over 0.2 eV within a host all had the right sign. Ten widths in GaN were within 11% on average, but their order was unreliable.", "cross_sections": "Missed badly. 30 of 44 got a value. The 16 that release under three times their relaxation energy were off by a median factor of 10, and by up to 10⁵. The other 14 were off by a median factor of about 6,000, and by up to 10¹⁰ or more, nearly all too low, as were all 7 at attractive centres.", "barriers": "Missed. The cross-sections' own had a value for only 11, which missed by 0.02 eV on average, or as much as their size. Of the 16 classical barriers on the curves, 8 were under 0.1 eV, and the rest were 0.12 to 2.3 eV. So a high barrier or a small cross-section here doesn't show that the real capture is slow."}, "known_error": "A random sample, of 69 levels of 25 defects, was repeated in HSE06 in a cell about twice as large, at one k-point. In gaps over 2 eV the levels moved by 0.3% of the gap on average, the relaxation energies by 1.5% of their mean and the barriers by 5% of theirs. In narrower gaps those were 1.3%, 7% and 27%, the last mostly in a few cases. Cross-sections typically moved under twofold, but at worst by over 10⁵ (in Ge). By the later, fuller set of those repeats, about one in nine distances between the minima, and one in seven Huang–Rhys factors, moved by 10% or more. Searching 26 crossings in all coordinates changed their barriers by about 20% of their mean, and lowered 5 by over 0.1 eV. In a small cell, VASP's HSE06 repeated 172 sums of the two relaxation energies to 0.3% of their mean in the wider gaps, and to 0.5% in the narrower. In one more it ended in another electronic state, and was 55% higher. A barrier that rests on an extended curve is rough. Searching 61 defects again, with three times the random moves, found a lower state at 7 of their 183 stable charges (4%).", "definitions": "Q is the mass-weighted distance along the straight line from the higher charge's minimum (x = 0) to the lower's (x = 1). A charge's relaxation energy is its energy at the other's structure above its own minimum. Its phonon energy is from the cell's curvature along Q about that minimum, and its Huang–Rhys factor counts the phonons in its relaxation. A barrier on the curves is the least classical energy at which the two states meet, with the carrier at its band's edge. Tunnelling or a crossing off the line can make a real activation energy far lower, and a repulsive centre's field adds to it. Marcus's is (released − λ)²/4λ, for the mean relaxation energy λ, where the two are within twofold. A capture is inverted if it releases more than the final charge's relaxation energy. Light's energies are vertical ones, between the level and that band's edge. They're given where they lie in the gap and both charges keep the carrier on the defect, and don't show that it glows. A width is at half height, for a Gaussian. It takes one vibration along the line for all those in the cell, and so is narrower than they would give wherever soft and stiff ones both take part. A cross-section is for direct capture by many phonons alone, into one final structure, and is the coefficient over √(3kT/m), with the density-of-states mass. It leaves out capture through excited or hydrogen-like states, other vibrations, Auger capture and light, so a real one can be far larger. The carrier is taken to be in its band, though many oxides trap holes by themselves. A host's atom between the sites, with an empty site beside it, has sometimes just swung aside by about 1 Å, with its bonds whole. A small v is a vacancy.", "notes_with_values_in_HSE06_unless_they_name_another_method": ["Some of these results are doubtful; see the notes after them."], "band_gap_eV": {"HSE06": 8.11, "DD-r²SCAN": 10.15, "HISS": 9.45, "r²SCAN": 7.15}, "level_above_valence_band_eV": {"HSE06": 4.45, "DD-r²SCAN": 5.3, "HISS": 4.99, "r²SCAN": 3.52}, "distance_between_the_minima_u½Å": {"HSE06": 3.63, "DD-r²SCAN": 3.67, "HISS": 3.69, "r²SCAN": 3.54}, "longest_move_of_an_atom_Å": {"HSE06": 0.7, "DD-r²SCAN": 0.71, "HISS": 0.71, "r²SCAN": 0.69}, "part_of_each_relaxation_energy_from_ions_beyond_the_cell_eV": 0.39, "states": [{"charge": 0, "net_spin_μB": 1, "structure_in_HSE06": "One C lies between the sites, with 2 O at 1.46 to 1.47 Å and 1 Al at 2.23 Å. A 6-fold site of Al is empty, 1.09 Å from the C. A 4-fold site of O is empty, 1.34 Å from the C. The two empty sites are 1.86 Å apart.", "relaxation_energy_eV": {"HSE06": 2.02, "DD-r²SCAN": 2.12, "HISS": 2.17, "r²SCAN": 1.85}, "phonon_energy_meV": {"HSE06": 93, "DD-r²SCAN": 94, "HISS": 97, "r²SCAN": 85}, "Huang_Rhys_factor": {"HSE06": 21.0, "DD-r²SCAN": 22.0, "HISS": 22.0, "r²SCAN": 21.0}}, {"charge": -1, "net_spin_μB": 2, "structure_in_HSE06": "One C lies 0.95 Å from a 4-fold site of O, with 1 O at 1.40 Å and 2 Al at 2.11 to 2.19 Å. A 6-fold site of Al is empty, 1.44 Å from the C.", "relaxation_energy_eV": {"HSE06": 3.75, "DD-r²SCAN": 4.14, "HISS": 4.18, "r²SCAN": 3.72}, "phonon_energy_meV": {"HSE06": 57, "DD-r²SCAN": 58, "HISS": 59, "r²SCAN": 56}, "Huang_Rhys_factor": {"HSE06": 63.0, "DD-r²SCAN": 68.0, "HISS": 68.0, "r²SCAN": 63.0}}], "electron_capture": {"reaction": "C_Al–v_O(0) + e⁻ → C_Al–v_O(-1)", "centre": "neutral", "energy_released_eV": {"HSE06": 3.66, "DD-r²SCAN": 4.85, "HISS": 4.45, "r²SCAN": 3.63}, "barrier_rests_on_an_extended_curve_in": "HSE06, HISS and r²SCAN", "barrier_on_the_curves_eV": {"HSE06": 0.08, "DD-r²SCAN": "not found, as the level stops moving", "HISS": 0.04, "r²SCAN": 0.03}, "Marcus's_barrier_eV": {"HSE06": 0.05, "DD-r²SCAN": 0.24, "HISS": 0.13}, "emitted_light_eV": {"DD-r²SCAN": 0.71, "HISS": 0.28}, "absorbed_light_that_frees_the_carrier_eV": {"HSE06": 5.68, "DD-r²SCAN": 6.97, "HISS": 6.62, "r²SCAN": 5.47}, "direct_multiphonon_cross_section_at_300_K_cm²": {"HSE06": 1e-14, "HISS": 3e-14, "r²SCAN": 4.9e-14}, "its_range_among_the_hybrids_in_decades": 0.5, "in_HSE06": {"coupling_eV_per_u½Å": 0.087, "coupling_taken_at": "C_Al–v_O(-1)", "Sommerfeld_factor_at_300_K": 1.0, "coefficient_at_300_K_cm³_per_s": 1.9e-07, "cross_section_cm²": {"150 K": 1.2e-14, "450 K": 1.1e-14}, "its_activation_energy_near_300_K_eV": 0.0}}, "hole_capture": {"reaction": "C_Al–v_O(-1) + h⁺ → C_Al–v_O(0)", "centre": "attractive", "energy_released_eV": {"HSE06": 4.45, "DD-r²SCAN": 5.3, "HISS": 4.99, "r²SCAN": 3.52}, "barrier_on_the_curves_eV": {"HSE06": "not found, as the level stops moving", "DD-r²SCAN": "not found, as the level stops moving", "HISS": "not found, as the level stops moving", "r²SCAN": "not found, as the level stops moving"}, "Marcus's_barrier_eV": {"HSE06": 0.21, "DD-r²SCAN": 0.38, "HISS": 0.26}, "emitted_light_eV": {"HSE06": 2.43, "DD-r²SCAN": 3.18, "HISS": 2.82, "r²SCAN": 1.68}, "absorbed_light_that_frees_the_carrier_eV": {"DD-r²SCAN": 9.44, "HISS": 9.17}, "no_cross_section": "The curves give none."}, "agreement_between_methods": {"the_level_lies": {"in the gap's upper half": "HSE06, DD-r²SCAN and HISS", "in the gap's lower half": "r²SCAN"}, "the_electron's_capture_is": {"not inverted": "HSE06 and r²SCAN", "inverted": "DD-r²SCAN and HISS"}, "the_hole's_capture_is": {"inverted": "HSE06, DD-r²SCAN, HISS and r²SCAN"}, "range_of_λ_among_the_hybrids_as_percent_of_its_mean": 9}, "atoms_in_HSE06": {"orbital_that_takes_the_carrier": "By Löwdin's projections at x = 0.5 and one k-point, which can make like atoms differ, it has 59% on C1 (mostly p) and 19% on O1 (mostly p), and 0% on the half of the atoms that is furthest from the defect.", "bonds_and_near_distances_that_change_most_Å_from_0_to_-1": ["O1–C1 1.459 → 2.592", "Al2–C1 2.839 → 2.186", "Al6–O1 2.135 → 1.760", "Al5–O1 2.010 → 1.830", "Al4–O1 1.945 → 1.810", "Al1–C1 2.230 → 2.112"], "columns": "atom | place at x = 0, in Å from the defect's middle | move to x = 1, in Å | moments at x = 0 and 1, in μB | Bader charges likewise", "nearest_atoms": ["C1 | 0.48 -0.22 -0.07 | -0.56 -0.39 -0.18 | 0.64 1.23 | 0.34 -0.25", "O1 | 1.69 0.44 0.41 | 0.37 0.19 0.12 | 0.07 0.03 | -1.44 -1.69", "O2 | 0.90 -0.57 -1.43 | -0.16 -0.07 0.04 | 0.07 0.17 | -1.46 -1.48", "Al1 | 0.34 -1.98 1.29 | -0.02 -0.01 0.00 | 0.05 0.11 | 2.54 2.55", "O3 | -0.55 2.42 0.50 | 0.01 0.00 0.00 | 0.01 0.01 | -1.70 -1.70", "Al2 | -2.19 -0.48 -0.99 | 0.06 -0.03 0.01 | 0.01 0.11 | 2.58 2.56", "O4 | 0.98 2.11 -1.83 | -0.01 -0.02 0.00 | 0.00 0.00 | -1.70 -1.70", "Al3 | -2.27 -0.56 1.86 | 0.00 0.00 -0.02 | 0.00 0.01 | 2.57 2.58", "O5 | -1.35 0.80 -1.85 | -0.03 0.01 -0.04 | 0.02 0.05 | -1.70 -1.69", "Al4 | 2.71 -0.64 -0.85 | -0.11 0.11 0.10 | 0.01 0.03 | 2.58 2.59", "O6 | -2.80 -1.77 0.47 | -0.02 -0.03 -0.01 | 0.00 0.01 | -1.73 -1.73", "Al5 | 2.64 -0.65 1.82 | 0.02 0.10 0.00 | 0.01 0.01 | 2.58 2.58", "Al6 | 2.54 2.18 1.31 | 0.03 -0.04 -0.04 | 0.01 0.00 | 2.59 2.59"]}, "curves_in_HSE06": {"columns": "x | Q in u½Å | the cell's energy in eV above its own minimum, of C_Al–v_O(0) | of C_Al–v_O(-1). Brackets mark a point that the curve leaves out, as one charge's electrons are changing their state there or before it, and a dash one that wasn't obtained.", "points": ["-0.32 | -1.15 | 2.683 | (6.330)", "-0.26 | -0.93 | 1.456 | (5.074)", "-0.19 | -0.68 | 0.612 | (4.187)", "-0.16 | -0.58 | 0.414 | (3.970)", "0.00 | 0.00 | 0.000 | (3.360)", "0.17 | 0.60 | 0.191 | (2.937)", "0.33 | 1.21 | 0.524 | 2.051", "0.50 | 1.81 | 0.845 | 1.174", "0.67 | 2.42 | 1.121 | 0.530", "0.83 | 3.02 | 1.358 | 0.136", "1.00 | 3.63 | 1.624 | 0.000", "1.17 | 4.25 | 2.040 | 0.154", "1.33 | 4.84 | 2.671 | 0.619", "1.49 | 5.42 | 3.588 | 1.424", "1.65 | 5.99 | 4.873 | 2.629"]}, "host_crystal": {"primitive_cell_Å": ["-4.7596 0.0000 0.0000", "2.3798 -4.1219 0.0000", "-2.3798 1.3740 4.3321"], "supercell_matrix": [[-2, -3, -1], [0, 2, -1], [3, 0, -1]], "nearest_image_Å": 12.7, "means_over_directions_in_r²SCAN": {"optical_permittivity": 3.1, "static_permittivity": 10.1, "mean_longitudinal_optical_phonon_meV": 108}, "masses_of_one_band_and_valley_in_HSE06": {"electron": {"density_of_states": 0.38, "harmonic_mean": 0.38}, "hole": {"density_of_states": 2.1, "harmonic_mean": 0.9}}}, "notes_on_the_results": {"notes_with_values_in_HSE06_unless_they_name_another_method": ["In C_Al–v_O(0), C has left its site.", "C_Al–v_O(0) is never the lowest charge (a negative U), by at least 0.12 eV: +1 and -1 are equal at 4.57 eV from the valence band's edge.", "The search for starts, in HSE06 or r²SCAN, met a state well under its own lowest C_Al–v_O(-1), at this charge or another, in which the host had rearranged further or another defect had formed. That state wasn't taken as a start.", "At the other charge's structure C_Al–v_O(-1) has a lower electronic state than the one whose values are given: by 0.92 eV in r²SCAN (net spin 0 μB).", "When the lowest C_Al–v_O(-1) was given a hole, it relaxed to a state 0.46 eV above the lowest C_Al–v_O(0).", "In HSE06, DD-r²SCAN, HISS and r²SCAN the level stops moving along the line before it reaches the valence band. An excited state, which an extended curve may follow, or other motions could still take it there, so this doesn't show that holes are captured slowly.", "In HSE06, HISS and r²SCAN the carrier changes its orbital on the defect between the minima. The curves keep to one orbital, so barriers beyond that change are less sure.", "In HSE06, DD-r²SCAN, HISS and r²SCAN an atom moves by over 0.6 Å, so one straight vibration describes the change only roughly.", "In DD-r²SCAN the level stops moving along the line before it reaches the conduction band. An excited state, which an extended curve may follow, or other motions could still take it there, so this doesn't show that electrons are captured slowly.", "In DD-r²SCAN the carrier moves to other atoms on the way to the conduction band, and the curves follow it. Its first orbital might still reach the band."]}, "run_times": ["HSE06 relaxation and search for lower electronic states in our DFT code, 4 runs (189 atoms): 20 to 38 s each on one H100.", "HSE06 in our DFT code: both charges' relaxations, the points of both curves, and the searches for lower electronic states (189 atoms): 207 s on one H100.", "HSE06 relaxation of the perfect supercell, and band edges in the primitive cell, in our DFT code (190 atoms): 22 s on one H200.", "HSE06 electron–phonon couplings with the band edges in our DFT code (189 atoms): 132 s on one H100.", "DD-r²SCAN in our DFT code: both charges' relaxations, the points of both curves, and the searches for lower electronic states (189 atoms): 259 s on one H100.", "DD-r²SCAN relaxation of the perfect supercell, and band edges in the primitive cell, in our DFT code (190 atoms): 14 s on one H200.", "HISS in our DFT code: both charges' relaxations, the points of both curves, and the searches for lower electronic states (189 atoms): 298 s on one H100.", "HISS relaxation of the perfect supercell, and band edges in the primitive cell, in our DFT code (190 atoms): 28 s on one H200.", "r²SCAN in our DFT code: both charges' relaxations, the points of both curves, and the searches for lower electronic states (189 atoms): 958 s on 32 vCPUs (AMD EPYC 9755).", "r²SCAN relaxation of the perfect supercell, and band edges in the primitive cell, in our DFT code (190 atoms): 12 s on 32 vCPUs (AMD EPYC)."]}